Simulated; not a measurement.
{"title": "The residual resistivity of NiSi2 (fluorite) with Ni on sites of Si, 5.8 for each 100 of all its sites, which is 9% of its Si sites", "composition, at.%": {"Ni": 39.1, "Si": 60.9}, "the perfect crystal": "NiSi2 (fluorite), Fm-3m (225)", "series": ["The residual resistivity of NiSi2 (fluorite) with Ni on sites of Si", "The residual resistivity of NiSi2 (fluorite) with defects, about 6 for each 100 of all the crystal's sites", "The residual resistivity of silicides with the other element on sites of Si, about 6 for each 100 of all the crystal's sites"], "method": "The Kubo–Greenwood formula, summed by our own script on the levels and velocities of plane-wave PAW DFT in VASP 6.6.1, in r²SCAN, PBEsol and LDA, all on structures that PBEsol relaxed at 400 eV on 2×2×2 k-points. Each method has one self-consistent run on each cell, on 8 other inequivalent k-points, at 400 eV, with a Gaussian smearing of 0.1 eV and the PBE PAW datasets Si and Ni. These cells have no spin, since PBEsol, begun with parallel moments, had kept none over 0.15 μB by the end of its relaxation, though its iterations can lose weak ones. A periodic cell conducts perfectly by itself, so each one's conductivity, as a mean over directions, was summed with an added scattering rate η of 0.1 to 0.5 eV (a Lorentzian's half width), and fitted to 1/(ρ + aη) + cη. The result is the cells' mean ρ, and the extrapolation is our own. The atoms are at rest, so it leaves out phonons, as well as grain boundaries, surfaces, spin–orbit coupling and localisation beyond the cell.", "structures found by": "Three supercells of different shapes each had 69 Ni and 138 Si sites. In each, 12 random Si atoms were replaced by Ni. Each cell was shaken and relaxed on the learned potential PET-MAD, and PBEsol then relaxed its atoms and its cell. The disorder is frozen in, and wasn't annealed. We didn't calculate whether the crystal would hold so much, or would hold it in this form, so a real film may instead have other defects, clusters or a second phase.", "our tests": "We compared about 680 of our results with about 3 defects for each 100 sites, in PBEsol, with the dilute limit by another method and program, which they needn't match exactly. In hosts with ample carriers, about 530 defects with no spin gave a median of 0.99 times that limit, with four fifths between 0.78 and 1.22 times, and all between 0.3 and 2.5. Another 70 weak scatterers, whose limit is under 5 µΩ·cm, gave 0.8 to 2.3 times, and 34 that were run with spin 0.2 to 1.9. In semimetals and other hosts with few carriers, 46 gave 0.1 to 3.3 times. That leaves out the cases that we call unresolved and ten whose guests lay in another place, and no larger amount was compared. The functionals share these errors, so their spread is no bound on them.", "lab check": "This method narrowly passed its lab check on crystals. r²SCAN (or PBEsol, for three with moments) was off by a factor of 1.32 on average, where our limit for passing is 1.35, against the measured residual resistivities of 21 crystals with 2 to 26% of vacancies or solutes. It gave 0.6 to 1.3 times the measured value, but 3.5 times for one nitride whose perfect crystal is unstable. It put in the right order all ten pairs that differ only in amount, and whose measured values differ by over 20%. None had interstitials or exchanged atoms, and none was of NiAl, TiN, Ru, Mo, Rh or Ir.", "doubts": ["Some of these results are doubtful; see the notes after them."], "results": {"r²SCAN": {"the residual resistivity, in µΩ·cm": 55.3, "the same from each cell alone, µΩ·cm": [67.5, 66.0, 32.4], "the same from η of 0.2 to 0.6 eV, µΩ·cm": 58.9, "the same for the perfect crystal, which should give zero, µΩ·cm": 1.5, "states at the Fermi level, per eV and atom": 0.26, "the perfect crystal's states there": 0.26}, "PBEsol": {"the residual resistivity, in µΩ·cm": 53.1, "the same from each cell alone, µΩ·cm": [62.1, 65.3, 31.8], "the same from η of 0.2 to 0.6 eV, µΩ·cm": 57.0, "the same for the perfect crystal, which should give zero, µΩ·cm": 0.9, "states at the Fermi level, per eV and atom": 0.28, "the perfect crystal's states there": 0.31}, "LDA": {"the residual resistivity, in µΩ·cm": 52.9, "the same from each cell alone, µΩ·cm": [61.0, 65.5, 32.0], "the same from η of 0.2 to 0.6 eV, µΩ·cm": 56.8, "the same for the perfect crystal, which should give zero, µΩ·cm": 0.8, "states at the Fermi level, per eV and atom": 0.29, "the perfect crystal's states there": 0.31}}, "the methods' range, as % of their mean": 4, "the resistivity over the number of defects for each 100 of all the sites, µΩ·cm": {"r²SCAN": 9.5, "PBEsol": 9.2, "LDA": 9.1}, "each element's rough share of the states at the Fermi level within the atoms' spheres, in r²SCAN, %": {"Ni": 76, "Si": 24}, "the relaxed cells, in PBEsol": {"density, g/cm³": 5.2, "the perfect crystal's density, g/cm³": 4.87, "swelling over the perfect crystal with as many sites, % by volume (unsure by 0.5 points or more)": -2.1, "the largest principal strain of any cell against the perfect crystal, at equal volumes, % (unsure by up to 2 points)": 0.6, "rms move of the atoms from their sites, Å": 0.12, "shortest and typical distance from an atom of the first element to the nearest of the second, Å": {"Ni–Ni": [2.34, 2.47], "Ni–Si": [2.2, 2.28], "Si–Si": [2.54, 2.64]}}, "the first cell": {"vectors, Å": [[5.356, -8.034, 8.008], [-10.725, -8.02, -2.646], [8.066, -8.017, -10.681]], "atoms, Å": [["Si", 1.33, -14.75, -9.28], ["Si", 4.03, -12.02, -6.72], ["Si", 4.02, -12.04, -9.48], ["Si", 6.68, -9.26, -6.63], ["Si", 6.75, -9.29, -9.25], ["Si", -1.32, -14.57, -9.29], ["Si", 1.38, -17.4, -6.63], ["Si", 4.07, -14.71, -3.96], ["Si", 4.1, -14.68, -6.69], ["Si", 6.67, -11.97, -4.0], ["Si", 6.67, -11.99, -6.66], ["Si", -1.33, -17.36, -6.66], ["Si", -1.34, -17.34, -9.26], ["Si", 1.4, -14.72, -6.62], ["Si", 4.09, -17.36, -3.98], ["Si", 6.8, -14.69, -1.4], ["Si", 6.75, -14.67, -3.99], ["Si", 9.4, -12.01, -1.36], ["Si", 9.41, -12.03, -4.02], ["Si", 1.37, -17.38, -3.98], ["Si", 6.8, -17.37, -1.42], ["Si", 3.97, -6.66, -6.63], ["Si", 9.42, -14.68, -1.38], ["Si", 1.37, -20.04, -3.83], ["Si", 4.07, -17.57, -1.23], ["Si", 1.2, -9.38, -6.68], ["Si", -1.32, -14.66, -6.63], ["Si", 1.39, -12.07, -3.94], ["Si", 1.4, -12.05, -6.65], ["Si", 3.98, -9.33, -3.99], ["Si", 3.95, -9.32, -6.68], ["Si", -4.05, -14.67, -6.62], ["Si", -4.03, -14.51, -9.29], ["Si", -1.33, -11.9, -6.79], ["Si", 1.37, -14.72, -3.98], ["Si", 4.01, -12.05, -1.28], ["Si", 4.04, -12.01, -3.99], ["Si", 6.67, -9.38, -1.3], ["Si", 6.7, -9.33, -4.02], ["Si", -1.34, -14.69, -4.0], ["Si", 1.34, -17.48, -1.36], ["Si", 3.99, -14.97, 1.27], ["Si", 4.03, -14.71, -1.34], ["Si", 6.66, -12.11, 1.46], ["Si", 6.71, -12.0, -1.28], ["Si", -1.34, -17.34, -1.25], ["Si", -1.38, -17.33, -4.0], ["Si", 1.38, -14.73, -1.32], ["Si", 6.71, -14.73, 1.28], ["Si", -6.88, -11.89, -6.62], ["Si", 9.56, -12.03, 1.32], ["Si", 1.2, -17.4, 1.33], ["Si", -4.06, -12.05, -6.77], ["Si", -1.33, -9.39, -4.15], ["Si", 1.29, -6.53, -3.98], ["Si", -1.34, -12.04, -3.97], ["Si", 1.35, -9.31, -1.25], ["Si", 1.33, -9.37, -3.96], ["Si", 4.04, -6.67, -1.32], ["Si", 3.93, -6.7, -3.95], ["Si", -4.0, -12.02, -3.99], ["Si", -1.35, -14.72, -1.33], ["Si", 1.2, -11.88, 1.46], ["Si", 1.35, -12.07, -1.31], ["Si", 3.85, -9.39, 1.38], ["Si", 4.02, -9.35, -1.29], ["Si", -4.09, -14.77, -1.31], ["Si", -4.03, -14.66, -4.01], ["Si", -1.38, -12.07, -1.23], ["Si", 1.35, -14.73, 1.42], ["Si", 4.24, -12.08, 4.02], ["Si", 3.98, -12.09, 1.36], ["Si", 6.84, -9.54, 4.04], ["Si", 6.68, -9.37, 1.33], ["Si", -1.37, -14.76, 1.31], ["Si", -6.69, -9.33, -4.18], ["Si", -4.05, -9.28, -3.97], ["Si", -1.37, -6.7, -1.37], ["Si", -1.5, -6.74, -4.06], ["Si", 1.34, -4.04, -1.23], ["Si", -4.04, -12.03, -1.32], ["Si", -1.28, -9.53, 1.31], ["Si", -1.35, -9.34, -1.38], ["Si", 1.34, -6.64, 1.45], ["Si", 1.31, -6.7, -1.33], ["Si", -6.81, -12.02, -1.35], ["Si", -6.69, -12.03, -3.98], ["Si", -4.04, -9.37, -1.32], ["Si", 1.38, -9.25, 3.84], ["Si", 3.95, -6.75, 4.04], ["Si", 4.06, -6.72, 1.35], ["Si", -3.9, -12.08, 1.38], ["Si", -1.22, -14.71, 4.02], ["Si", 4.07, -9.4, 6.75], ["Si", 4.1, -9.45, 4.07], ["Si", -4.0, -14.69, 4.08], ["Si", -4.09, -14.74, 1.35], ["Si", -1.25, -12.01, 3.87], ["Si", -9.35, -9.32, -3.96], ["Si", -6.74, -6.71, -1.29], ["Si", -6.72, -9.39, -1.28], ["Si", 4.05, -14.72, -9.36], ["Si", -4.06, -6.51, -1.48], ["Si", -1.14, -4.03, 1.37], ["Si", -1.45, -4.0, -1.29], ["Si", -9.37, -9.54, -1.29], ["Si", -4.01, -9.36, 1.33], ["Si", 6.86, -14.67, -6.7], ["Si", -1.4, -6.71, 1.28], ["Si", 9.41, -12.17, -6.82], ["Si", 1.38, -17.4, -9.32], ["Si", 4.06, -20.06, -6.59], ["Si", 6.8, -17.34, -4.08], ["Si", -1.37, -9.31, 3.98], ["Si", 9.44, -14.71, -4.2], ["Si", 1.39, -20.05, -6.61], ["Si", -6.66, -12.06, 1.39], ["Si", 4.04, -17.36, -6.59], ["Si", 6.95, -20.04, -4.06], ["Si", 4.06, -9.34, -9.33], ["Si", 9.48, -17.58, -4.02], ["Si", 12.07, -14.73, -1.34], ["Si", 12.11, -14.75, -3.98], ["Si", 4.1, -20.06, -3.85], ["Si", -1.25, -14.72, -12.0], ["Si", 1.2, -12.04, -9.35], ["Ni", -0.01, -16.09, -10.62], ["Ni", 2.6, -13.46, -10.59], ["Ni", 5.51, -10.64, -10.51], ["Ni", 0.03, -18.72, -7.98], ["Ni", 2.72, -16.06, -7.96], ["Ni", 5.39, -13.34, -8.03], ["Ni", 8.0, -10.6, -7.85], ["Ni", 2.71, -18.72, -5.26], ["Ni", 5.4, -15.96, -5.33], ["Ni", 7.98, -13.25, -5.29], ["Ni", 5.53, -18.64, -2.79], ["Ni", 8.17, -16.03, -2.75], ["Ni", 1.26, -20.14, -1.36], ["Ni", 10.76, -13.36, -2.69], ["Ni", -2.63, -13.47, -10.77], ["Ni", -1.26, -11.98, -9.34], ["Ni", -2.68, -15.96, -7.95], ["Ni", 0.09, -13.43, -7.88], ["Ni", 2.67, -10.69, -8.03], ["Ni", 5.33, -7.94, -7.96], ["Ni", 0.02, -16.05, -5.32], ["Ni", 2.76, -13.39, -5.3], ["Ni", 5.3, -10.63, -5.34], ["Ni", -0.08, -18.6, -2.75], ["Ni", 2.72, -16.07, -2.66], ["Ni", 5.39, -13.32, -2.64], ["Ni", 8.02, -10.67, -2.69], ["Ni", 5.48, -16.01, -0.19], ["Ni", 8.08, -13.34, -0.01], ["Ni", -5.5, -13.43, -7.85], ["Ni", -2.81, -10.64, -7.95], ["Ni", -1.16, -9.39, -6.72], ["Ni", -2.67, -13.34, -5.34], ["Ni", 0.1, -10.83, -5.24], ["Ni", 2.6, -8.03, -5.32], ["Ni", -2.72, -16.01, -2.69], ["Ni", 0.01, -13.4, -2.66], ["Ni", 2.71, -10.7, -2.62], ["Ni", 5.37, -8.05, -2.65], ["Ni", 0.06, -15.99, -0.07], ["Ni", 2.67, -13.4, 0.02], ["Ni", 5.33, -10.7, 0.04], ["Ni", 5.24, -13.56, 2.54], ["Ni", 1.3, -4.05, -4.08], ["Ni", 8.07, -10.72, 2.48], ["Ni", -1.35, -17.37, 1.37], ["Ni", -4.04, -6.71, -3.94], ["Ni", -5.3, -10.78, -5.29], ["Ni", -2.75, -8.13, -5.38], ["Ni", -5.35, -13.36, -2.65], ["Ni", -2.68, -10.69, -2.66], ["Ni", -0.02, -8.02, -2.72], ["Ni", 2.71, -5.37, -2.57], ["Ni", -2.78, -13.48, -0.06], ["Ni", -1.42, -11.97, 1.31], ["Ni", 0.01, -10.7, -0.15], ["Ni", 1.41, -9.42, 1.38], ["Ni", 2.73, -7.93, -0.04], ["Ni", -2.76, -15.95, 2.73], ["Ni", -4.03, -3.99, -1.27], ["Ni", -0.04, -13.45, 2.57], ["Ni", 1.27, -12.13, 4.02], ["Ni", 2.8, -10.8, 2.79], ["Ni", 5.34, -8.11, 2.7], ["Ni", 5.39, -10.7, 5.49], ["Ni", -7.95, -10.61, -2.74], ["Ni", -5.45, -8.09, -2.58], ["Ni", -2.54, -5.31, -2.71], ["Ni", -5.35, -10.73, 0.04], ["Ni", -2.72, -8.03, -0.04], ["Ni", -0.07, -5.45, -0.05], ["Ni", 1.32, -4.0, 1.35], ["Ni", -5.36, -13.38, 2.74], ["Ni", -2.78, -10.63, 2.77], ["Ni", -0.15, -8.03, 2.57], ["Ni", 1.33, -6.72, 4.02], ["Ni", 2.85, -5.38, 2.68], ["Ni", -2.61, -13.34, 5.36], ["Ni", 0.0, -10.57, 5.21], ["Ni", 2.77, -8.15, 5.41], ["Ni", -2.62, -16.05, -13.27]]}, "notes_on_the_results": {"doubts": ["In r²SCAN, PBEsol and LDA the cells differ so much that the value is over 15% unsure."]}, "run_times": ["relaxations with the learned potential PET-MAD, and not DFT, 4 runs (207 atoms): 32 to 50 s each on 4 vCPUs (AMD EPYC, Intel Xeon).", "PBEsol test for moments, in VASP, 4 runs (207 atoms): 1,588 to 2,668 s each on 32 vCPUs (AMD EPYC, Intel Xeon).", "PBEsol relaxation, in VASP, 5 runs (207 atoms): 783 to 3,028 s each on 32 vCPUs (AMD EPYC, Intel Xeon).", "r²SCAN single point with optical matrix elements, in VASP, 6 runs (207 atoms): 1,593 to 4,270 s each on 32 vCPUs (AMD EPYC, Intel Xeon).", "PBEsol single point with optical matrix elements, in VASP, 6 runs (207 atoms): 1,306 to 2,583 s each on 32 vCPUs (AMD EPYC, Intel Xeon).", "LDA single point with optical matrix elements, in VASP, 6 runs (207 atoms): 1,118 to 2,715 s each on 32 vCPUs (AMD EPYC, Intel Xeon)."]}